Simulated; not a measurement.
{"series": "ScCl*, on the clean faces of conductors", "what_changes": "the face", "about": "These values are gathered from the members' own records, and the series may have further members that aren't given here. A pair of members is compared in the methods that have both. The methods disagree on it if two put it in opposite orders, each by more than any stated margin, and it's otherwise too close to tell if one is within that margin. Signs are counted likewise. A percentage is null where the mean size is within the margin. Agreement between methods doesn't show that they're right.", "quantities": [{"quantity": "the energy of Sc(solid) + HCl(g) → ScCl* + 0.5 H2(g), in eV", "methods_and_checks": ["Plane-wave PAW DFT. rev-vdW-DF2 made the structures and vibrations, from starts that learned potentials proposed, and r²SCAN+rVV10, optB88-vdW and RPBE are single points on those structures. optB88-vdW is close kin to rev-vdW-DF2, so their agreement shows little, and RPBE has no dispersion, so it binds large fragments too weakly. A star marks what is adsorbed. Each fragment is alone in its cell on a clean face, where a film that grows is crowded and rough. Energies are electronic, with no zero-point energy unless they say so. Against 9 binding energies of H, O and small molecules on Ru, Rh and Ir, derived from measurements, the mean absolute error was 0.33 eV (29% of the mean size) in rev-vdW-DF2, 0.49 (43%) in r²SCAN+rVV10, 0.33 (29%) in optB88-vdW and 0.29 (25%) in RPBE. In rev-vdW-DF2, all of them were too strong. RPBE's error is mostly that of NH₃ and two alkanes, which it binds too weakly or not at all. In rev-vdW-DF2, 7 differences between them of over 0.2 eV (0.61 on average) were 25% off, and 100% had the right sign. So rev-vdW-DF2 missed our pass mark (0.2 eV and 25%, with differences under 50% off and 85% right in sign). Trends between faces are barely tested. No measured case had a halogen, a precursor or a large ligand, or was on Mo or a compound. In all 26 whole reactions that were checked against tabulated enthalpies (of metal halides, carbonyls and RuO₄), all four methods put the way from the gaseous precursor to the film too far uphill, by a mean 1.6 to 1.9 eV a molecule (47% to 57% of the mean size). Their spread doesn't show this error, and how it's shared among the steps is unknown."], "members": [{"member": "Al₃Sc(111)", "rev-vdW-DF2": -2.3, "r²SCAN+rVV10": -2.48, "optB88-vdW": -2.38, "RPBE": -1.98}, {"member": "ScSi(010)", "rev-vdW-DF2": -1.76, "r²SCAN+rVV10": -1.98, "optB88-vdW": -1.89, "RPBE": -1.45}], "agreement": {"margin": 0.05, "all methods but RPBE": {"on_each_member's_sign": {"agree": 2, "disagree": 0}, "on_each_pair's_order": {"agree": 1, "disagree": 0}}, "all methods": {"on_each_member's_sign": {"agree": 2, "disagree": 0}, "on_each_pair's_order": {"agree": 1, "disagree": 0}}, "r²SCAN+rVV10 against rev-vdW-DF2": {"on_each_member's_sign": {"agree": 2, "disagree": 0}, "on_each_pair's_order": {"agree": 1, "disagree": 0}, "mean_difference": -0.2, "mean_absolute_difference_as_percent_of_the_mean_size": 9.9, "mean_absolute_difference_in_changes_between_members_as_percent_of_their_mean_size": 7.4}, "optB88-vdW against rev-vdW-DF2": {"on_each_member's_sign": {"agree": 2, "disagree": 0}, "on_each_pair's_order": {"agree": 1, "disagree": 0}, "mean_difference": -0.105, "mean_absolute_difference_as_percent_of_the_mean_size": 5.2, "mean_absolute_difference_in_changes_between_members_as_percent_of_their_mean_size": 9.3}, "RPBE against rev-vdW-DF2": {"on_each_member's_sign": {"agree": 2, "disagree": 0}, "on_each_pair's_order": {"agree": 1, "disagree": 0}, "mean_difference": 0.315, "mean_absolute_difference_as_percent_of_the_mean_size": 15.5, "mean_absolute_difference_in_changes_between_members_as_percent_of_their_mean_size": 1.9}}}]}